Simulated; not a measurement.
{"formula": "TaNiGe", "space_group": "P4/nmm", "property": "orbital make-up of the electronic states", "method": {"name": "r²SCAN, with Löwdin's projections of the states", "program": "our DFT code", "known_error": "In our tests on 61 crystals, our DFT code and VASP agreed within 0.05 eV on a centre and 1 point on a share nine times in ten, but another choice of orbitals often changes a share by 10 to 60% of itself, and typically moves a centre by 0.1 eV, or by 0.3 for an early metal's d and 0.7 for a metal's p."}, "notes": ["Our DFT code projects the states on free atoms' orbitals, made orthogonal by Löwdin's method, and our own script averages over energy, so counts and shares are approximate.", "A shell's centre is the mean energy of the middle 80% of its filled states, over all its element's atoms, and its marks are the means around their 10% and 90% points. Its count includes its share of the bonds, so a formally empty shell has one too.", "Energies are from the Fermi level, and states are counted down to −12 eV, or −17 for Ta 5d, Ge 4s and Ge 4p. A shell may have gaps between its marks, so its centre is a mean and needn't be a level. Weight in a distant band can pull a mark far out, and the centre too.", "Densities of states are of both spins, and are converged to about 5%, except beside narrow peaks and in dips. Those at the Fermi level are averaged over about 0.1 eV, so beside a steep edge they take in its tail.", "The rest of the states lies in shells that aren't named, such as most elements' outer s, or in no orbital, as between the atoms. Most metals' empty p shells aren't projected on, so their neighbours' counts and shares take in part of that weight.", "These states are calculated without spin–orbit coupling, which would split Ta 5d."], "caution": "The crystal's structure or ground state is in some doubt; see the notes after the results.", "values": {"filled_shells": {"Ta 5d": {"electrons_per_atom": 4.1, "centre_eV": -2.76, "lower_mark_eV": -6.8, "upper_mark_eV": -0.6}, "Ni 3d": {"electrons_per_atom": 8.8, "centre_eV": -2.52, "lower_mark_eV": -4.4, "upper_mark_eV": -1.2}, "Ge 4s": {"electrons_per_atom": 1.3, "centre_eV": -10.27, "lower_mark_eV": -11.6, "upper_mark_eV": -6.4}, "Ge 4p": {"electrons_per_atom": 3.1, "centre_eV": -4.47, "lower_mark_eV": -6.7, "upper_mark_eV": -1.8}}, "states_at_the_fermi_level_per_eV_per_atom": 0.46, "mean_states_per_eV_per_atom_in_ranges_from_the_fermi_level": {"−1.5 to 0 eV": 0.71, "−0.3 to 0 eV": 0.38, "0 to 0.3 eV": 0.68, "0 to 1.5 eV": 0.38}, "shares_at_the_fermi_level_percent": {"Ta 5d": 53, "Ni 3d": 35, "Ge 4p": 6, "Ge 4s": 1, "the rest": 5}, "states_at_the_fermi_level_per_eV_per_atom_of_its_element": {"Ta 5d": 0.73, "Ni 3d": 0.48, "Ge 4s": 0.012, "Ge 4p": 0.083}}, "structure": {"origin_choice": 2, "cell": {"a": 3.601, "c": 6.526}, "sites": [["Ta", "2c", 0.25, 0.25, 0.3603], ["Ni", "2a", 0.75, 0.25, 0], ["Ge", "2c", 0.25, 0.25, 0.7662]], "relaxed_in": "r²SCAN", "starting_structure": "a calculated one from the Alexandria database"}, "ground_state": {"method": "r²SCAN", "program": "our DFT code", "energy_above_hull_meV_per_atom": 52, "magnetic_order": "antiferromagnetic"}, "notes_on_the_results": {"notes": ["Within 1.5 eV of the Fermi level the density of states, per eV and atom and averaged over about 0.1 eV, is highest (1.60) at the lower end of that range. Within 1.5 eV of the Fermi level it is lowest (0.12) at +0.85 eV.", "The remaining notes are on the crystal's structure and ground state.", "The crystal lies 52 meV per atom above another structure of this formula, one from the Materials Project in space group Pnma.", "DFT often gives a metal weak moments that the real one lacks, so this one's may not be real."]}, "run_times": {"this_property": ["Our DFT code, r²SCAN single point with density of states (12 atoms, 300 k-points, 1,620-point k-mesh for the density of states, spin-polarised): 13 s on 16 vCPUs (AMD EPYC)."]}}